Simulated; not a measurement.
{"formula": "Ba3Hf2O7", "space_group": "I4/mmm", "property": "point defect", "of": {"defect": "interstitial Ba"}, "method": {"name": "r²SCAN supercell at one k-point, searched from several starting structures in PBEsol, relaxed in VASP, given its energies by single points in our DFT code, corrected for its size, and set against HSE06's band edges", "program": "VASP 6.6.1 for the supercells' structures, with our DFT code for their energies, our DFT code for the band edges and the permittivity, and pydefect 0.10.1 for the correction", "known_error": "This sort of defect wasn't checked systematically, but donors' levels deeper than 0.1 eV were 0.4 eV from measured ones on average, and anion vacancies' 0.6 eV; formation energies were 0.5 eV off for Schottky and Frenkel pairs, nearly all in halides, and a like calculation of neutral oxygen vacancies was 0.8 eV off. All those tests but the oxygen vacancies' had VASP's energies for the supercells, and not our DFT code's. The cells weren't relaxed again in our DFT code, which would usually change the energies only slightly."}, "notes": ["Charges from +2 to 0 were calculated, in a supercell of 108 atoms whose images lie 12.5 Å apart. There, at one mean-value k-point, away from Γ, VASP relaxed seven defect structures with PBEsol, and then, with r²SCAN, the best at each charge that the defect held. A relaxation stops, often at its first step in the second functional, once it is predicted to gain under 4 meV more in the first or 8 meV in the second, and that gain is counted. One that runs out of steps may have up to 50 meV left. The size correction (after Kumagai and Oba) uses a static permittivity of 22 to 34 by axis.", "Only its likeliest places were calculated, so a lower one may have been missed. Only the nearest neighbours are listed, so longer bonds may be left out. HSE06 often makes so wide a gap too narrow, by a few tenths of an eV or, in the widest, by over 2 eV, so levels may lie further from one edge or both than is given, and one just inside the true gap may be missed. The edges' error also passes into the formation energies of charged states, and of those with a shallow or localised carrier.", "The remaining notes are on the crystal's structure and ground state.", "The gap in r²SCAN is typically 20 to 30% too narrow, by our tests."], "caution": "Some of these results are doubtful; see the notes after them.", "values": {"host_band_gap_eV": 5.19, "stable_charges": null, "transition_levels": [{"charges": "+2/+1", "above_valence_band_eV": null, "below_conduction_band_eV": null}, {"charges": "+1/0", "above_valence_band_eV": null, "below_conduction_band_eV": null}], "formation_energy_with_fermi_level_at_valence_band_top_eV": {"+2": -3.65, "+1": null, "0": 5.76}, "formation_energy_with_fermi_level_in_mid_gap_eV": 1.54, "growth_for_these_energies": {"favours_the_defect": "most", "chemical_potentials_from_elements_at_0_K_eV": {"Ba": 0.0}, "in_equilibrium_with": ["elemental Ba"]}, "opposite_growth": {"chemical_potentials_from_elements_at_0_K_eV": {"Ba": -4.6}, "in_equilibrium_with": ["O₂ gas at 1000 K and 1 bar", "solid Ba₄Hf₃O₁₀ from the Materials Project"], "adds_to_formation_energy_eV": 4.6}, "unpaired_electrons": {"+2": 0, "+1": 1, "0": 0}}, "structure": {"cell": {"a": 4.174, "c": 21.815}, "sites": [["Ba", "2a", 0, 0, 0], ["Ba", "4e", 0, 0, 0.1861], ["Hf", "4e", 0, 0, 0.4032], ["O", "2b", 0, 0, 0.5], ["O", "4e", 0, 0, 0.3078], ["O", "8g", 0, 0.5, 0.0958]], "relaxed_in": "r²SCAN", "starting_structure": "a calculated one from the Materials Project"}, "ground_state": {"method": "r²SCAN", "program": "our DFT code", "energy_above_hull_meV_per_atom": 0, "magnetic_order": "none"}, "notes_on_the_results": {"notes": ["Aligned by the mean electrostatic potential, HSE06's valence-band top lies 0.71 eV below r²SCAN's, and its conduction-band bottom 0.33 eV above r²SCAN's, whose gap is 4.14 eV with the supercell's settings. These values leave out spin–orbit coupling, which narrows the ground state's gap by 0.04 eV. Unless it is said below, a deep level stays put while those edges move, so its depth changes by that edge's shift.", "The formation energies and levels are from single points in our DFT code with r²SCAN, at the same k-point, on the structures that VASP relaxed: the perfect cell's and the defect's at charges of +2, +1 and 0, and also as the trapped electron distorts it. The elements' energies are our DFT code's too, as the chemical potentials are. The structures, the spins, the orbitals that decide which states count and the relaxation that follows a capture are VASP's. So are r²SCAN's own gap and band edges above.", "The charges' crossing (+2/0) lies 4.70 eV above the valence-band top.", "At a charge of +2, it has 6 O at 2.56 to 3.02 Å and 4 Ba at 3.03 Å. At a charge of 0, it has 6 O at 2.72 to 2.97 Å and 4 Ba at 2.98 to 3.02 Å. At a charge of +1 the defect has the localised electron. 34% of its orbital is on one Ba, with 16% in all on two more Ba nearby. The first Ba's 6 bonds to O, of 2.56 to 3.02 Å, change by between −0.03 and +0.12 Å.", "The following capture's numbers are only for information, and aren't settled, since the energy of one of its two charges isn't. At a charge of +1 the defect can capture a hole from the valence-band top, which frees 4.50 eV. The atoms then move, by 1.6 amu^½ Å in mass-weighted distance, and give 0.67 eV to phonons, so the emission peaks at 3.83 eV. Of that relaxation, 0.34 eV is the correction for the cell's size, mostly for the ions' polarisation beyond it. The motion and its forces are only those within the cell. By the forces that set off that motion, the phonons' mean energy is 54 meV, and so the Huang–Rhys factor is 12. That makes the band 0.45 eV wide at half its height in the cold, and 0.51 eV at 300 K. The two states' parabolas cross 5.5 eV up, which is the classical barrier to capture without light. Any error in HSE06's gap passes into these energies.", "No run was made at a negative charge, since the search stops where PBEsol shows no level of the defect's own for more electrons, so such a state isn't ruled out.", "At a charge of +1 the electron is loosely trapped. In our tests such ones came out up to 1.1 eV deeper than in HSE06, so that charge's energy and levels aren't settled.", "These numbers aren't settled, and are only for information. The charges that came out stable are +2, +1 and 0. With the Fermi level at the valence-band top, the formation energy came out at 0.85 eV at a charge of +1. A localised carrier's energy is from an orbital of the distorted cell without it, and moves with its band edge from r²SCAN to HSE06. Counted from the valence-band top, the runs put the level (+2/+1) at 4.50 eV and the level (+1/0) at 4.91 eV.", "O₂ is taken as no richer than at 1000 K and 1 bar, and all else is at 0 K. With the Fermi level less than 1.82 eV above the valence-band top its energy is below zero, so it would form until it had pushed the Fermi level back."]}, "run_times": {"this_property": ["Our DFT code, r²SCAN single point, 6 runs: from 14 s (12 atoms, 64 k-points) to 2.4 min (109 atoms, 1 k-point, spin-polarised, charged cell) on 4 vCPUs, summing to 8.0 min.", "Our DFT code, HSE06 single point with band energies (12 atoms, 25 k-points, bands at 5 k-points): 24 s on 16 vCPUs (AMD EPYC).", "Our DFT code, r²SCAN single point with band energies (12 atoms, 147 k-points, bands at 4 k-points): 14 s on 4 vCPUs (Intel Xeon Platinum 8488C).", "Our DFT code, r²SCAN DFPT Γ-point phonons, permittivity and Born charges with their ground state (12 atoms, 64 k-points, further k-points of its own for the field's response): 27 s on 16 vCPUs (Intel Xeon).", "pydefect, finite-size charge corrections, 11 runs: 2 to 8 s each on 4 vCPUs, summing to 43 s.", "Our DFT code, r²SCAN single point with band energies (12 atoms, 147 k-points, bands at 19 k-points): 28 s on 4 vCPUs (Intel Xeon).", "Its runs, timed or not, include those on the perfect crystal, and any on an element, but not those behind its hull of competing phases."]}}